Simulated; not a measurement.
{"material": "amorphous Si₀.₉La₀.₁O₁.₁₉N₀.₅₁ on 4H-SiC", "family": "amorphous insulators on GaN and silicon carbide", "design": {"channel": "4H-SiC", "host": "Si", "guest": "La", "share": 0.1, "nitrogen": 0.3}, "what": "one cell of amorphous Si₀.₉La₀.₁O₁.₁₉N₀.₅₁", "formula": "La4N22O51Si39", "method": "Quenched from the melt with the learned potential PET-MAD, which also gave the vibrations, and relaxed with its cell in r²SCAN (our DFT code). The gap with vibrations is from one snapshot, so its difference from the gap at rest is noisy. A gap is at Γ. It passes over one filled level for every 20 anions, and up to as many empty ones that are spread over fewer than ten atoms. The optical permittivity is from r²SCAN in VASP.", "check_against_measurements": {"summary": "Barriers for holes were compared with 18 photoemission values from three groups, mostly of simple oxides on GaN. A change of insulator within one group's values was 0.63 eV off, against 1.03 eV for predicting no change, but among the metal oxides alone it was hardly better than predicting no change. Barriers for electrons failed the same check (1.6 eV off, no better than no change), and oxynitrides, the interface's own dipole and the other properties are unchecked.", "properties": {"barrier for holes": {"bar": "missed, with an error in a change of 0.63 eV, where 0.5 was allowed and predicting no change gives 1.03", "least_change_taken_as_resolved": "0.65 eV"}}, "failed": {"barrier for electrons": "an error in a change of 1.63 eV, against a bar of 0.50 and 1.60 for predicting no change"}}, "known_limit": "Against 12 measured cases on GaN and SiC, ten of this method's conduction edges were within about 0.8 eV, as often high as low. MgO's was about 3 eV too low, and that of an oxide of Al and Ti 1.5 eV too high. So a change in the barrier for electrons between insulators was no better than predicting none.", "caveats": ["By our own rule, a cell is partly crystallised if its cations' strongest Bragg peak is over half a perfect crystal's. Glassy ones have 0.15 to 0.4 of it, and some lie between.", "The hybrid's gaps of these glasses can miss those of real films by about 2 eV either way. Silica's is 9.9 eV against a measured 8.9 (Afanas'ev and Stesmans, 2000), and MgO's barriers on GaN are 2.3 eV for holes and 0.1 for electrons, against a measured 1.2 and 2.8 (Supardan and colleagues, 2019)."], "quench_ps": 13.8, "partly_crystallised": false, "density_g_cm3": 2.999, "optical_permittivity_zz": 2.915, "gap_ev": {"r2scan": 3.842, "hse06": 4.678, "dielectric_dependent_pbe0": 6.243, "dielectric_dependent_pbe0_with_vibrations": 6.116}, "cations": {"La": {"anions_around": 6.5, "median_bond_angstrom": 2.575}, "Si": {"anions_around": 4.026, "median_bond_angstrom": 1.665}}, "largest_force_left_ev_angstrom": 0.042, "structure_from_learned_potential": {"lattice_angstrom": [[11.551, 0.0, 0.0], [0.0, 11.551, 0.0], [0.0, 0.0, 11.551]], "sites_fractional": [["N", 0.0164, 0.2134, 0.9003], ["La", 0.4001, 0.0444, 0.95], ["N", 0.6166, 0.0168, 0.1494], ["N", 0.7327, 0.3829, 0.6643], ["Si", 0.1938, 0.8085, 0.7461], ["O", 0.8806, 0.4035, 0.8511], ["Si", 0.0919, 0.8492, 0.9818], ["Si", 0.8917, 0.6773, 0.4804], ["Si", 0.5374, 0.5183, 0.8171], ["O", 0.2274, 0.0889, 0.8667], ["O", 0.2466, 0.8991, 0.6514], ["Si", 0.9708, 0.8844, 0.7714], ["O", 0.4715, 0.4491, 0.2847], ["Si", 0.5535, 0.1363, 0.2019], ["O", 0.6118, 0.2155, 0.3238], ["Si", 0.1683, 0.4465, 0.9956], ["Si", 0.1237, 0.7737, 0.3651], ["Si", 0.4156, 0.2202, 0.634], ["N", 0.4328, 0.1953, 0.1303], ["Si", 0.3475, 0.3557, 0.8513], ["N", 0.1318, 0.894, 0.2867], ["N", 0.2683, 0.345, 0.9698], ["O", 0.2117, 0.1017, 0.2197], ["O", 0.1939, 0.8509, 0.8814], ["O", 0.7829, 0.9701, 0.4596], ["Si", 0.7133, 0.1402, 0.8397], ["O", 0.4973, 0.6436, 0.8616], ["N", 0.3486, 0.3295, 0.5537], ["Si", 0.1891, 0.6529, 0.1399], ["N", 0.6344, 0.918, 0.6216], ["O", 0.0645, 0.5222, 0.4769], ["Si", 0.6953, 0.5825, 0.1339], ["N", 0.6218, 0.4306, 0.4511], ["O", 0.0816, 0.5126, 0.7017], ["O", 0.5511, 0.2492, 0.5975], ["O", 0.1638, 0.557, 0.907], ["O", 0.9694, 0.8527, 0.908], ["Si", 0.3153, 0.591, 0.433], ["Si", 0.3978, 0.8219, 0.1413], ["N", 0.2464, 0.4714, 0.3681], ["O", 0.8358, 0.5608, 0.158], ["Si", 0.4037, 0.778, 0.3974], ["Si", 0.1059, 0.5117, 0.3448], ["N", 0.8675, 0.9203, 0.6739], ["La", 0.9422, 0.9848, 0.3337], ["Si", 0.7636, 0.8813, 0.5714], ["Si", 0.3684, 0.456, 0.6325], ["O", 0.7783, 0.7523, 0.5189], ["O", 0.4221, 0.8827, 0.4976], ["O", 0.0936, 0.9578, 0.0693], ["N", 0.9565, 0.3427, 0.5929], ["Si", 0.7481, 0.3935, 0.8122], ["O", 0.1366, 0.2058, 0.6913], ["O", 0.0068, 0.4471, 0.2725], ["Si", 0.1099, 0.1462, 0.8232], ["Si", 0.912, 0.0618, 0.6681], ["O", 0.9019, 0.5933, 0.5975], ["O", 0.8501, 0.0542, 0.1797], ["O", 0.6733, 0.5062, 0.8434], ["O", 0.3164, 0.2605, 0.3253], ["Si", 0.5874, 0.9301, 0.7591], ["Si", 0.1933, 0.5549, 0.7721], ["O", 0.0376, 0.4144, 0.019], ["Si", 0.5722, 0.737, 0.948], ["Si", 0.9516, 0.3265, 0.9511], ["N", 0.3186, 0.9371, 0.1126], ["N", 0.6579, 0.6745, 0.0385], ["N", 0.4575, 0.6361, 0.4148], ["O", 0.643, 0.5965, 0.2683], ["O", 0.4513, 0.8269, 0.275], ["O", 0.656, 0.4426, 0.0959], ["Si", 0.062, 0.2377, 0.578], ["O", 0.2106, 0.5162, 0.1145], ["Si", 0.3764, 0.941, 0.6212], ["Si", 0.5529, 0.5345, 0.3563], ["N", 0.9953, 0.7697, 0.4319], ["O", 0.4731, 0.8123, 0.022], ["O", 0.3938, 0.0837, 0.5943], ["O", 0.982, 0.1164, 0.5529], ["O", 0.8558, 0.5787, 0.3836], ["Si", 0.343, 0.151, 0.242], ["O", 0.4726, 0.4159, 0.8952], ["Si", 0.192, 0.9665, 0.175], ["La", 0.5925, 0.052, 0.463], ["O", 0.689, 0.2773, 0.8666], ["Si", 0.7393, 0.0771, 0.0962], ["N", 0.5933, 0.0639, 0.8164], ["Si", 0.8203, 0.2797, 0.6115], ["O", 0.6232, 0.8295, 0.8525], ["O", 0.0589, 0.7975, 0.7092], ["N", 0.7843, 0.3697, 0.2744], ["O", 0.118, 0.6429, 0.2707], ["Si", 0.6948, 0.3188, 0.3787], ["O", 0.4476, 0.0778, 0.308], ["O", 0.7636, 0.2443, 0.4827], ["Si", 0.8709, 0.4926, 0.2755], ["O", 0.1071, 0.7309, 0.059], ["O", 0.1412, 0.2715, 0.4671], ["O", 0.021, 0.0263, 0.7628], ["N", 0.5106, 0.4755, 0.6721], ["Si", 0.6043, 0.3913, 0.5937], ["O", 0.6747, 0.2171, 0.1197], ["N", 0.2608, 0.7289, 0.413], ["La", 0.4284, 0.4043, 0.1086], ["O", 0.3183, 0.7014, 0.1524], ["O", 0.2457, 0.6809, 0.7389], ["Si", 0.7464, 0.3386, 0.1316], ["O", 0.8558, 0.3121, 0.0541], ["O", 0.3902, 0.2429, 0.7715], ["N", 0.2949, 0.4518, 0.7562], ["Si", 0.2651, 0.3328, 0.43], ["O", 0.442, 0.9119, 0.7415], ["O", 0.7756, 0.0859, 0.9576], ["Si", 0.9951, 0.49, 0.5962], ["O", 0.3051, 0.5591, 0.5674], ["N", 0.8121, 0.16, 0.7074]]}, "structure_after_r2scan": {"lattice_angstrom": [[11.83, -0.179, 0.088], [-0.179, 11.457, 0.127], [0.088, 0.127, 11.343]], "sites_fractional": [["N", 0.0078, 0.2181, 0.8995], ["La", 0.3914, 0.0478, 0.9317], ["N", 0.6214, 0.023, 0.1843], ["N", 0.7331, 0.3866, 0.6669], ["Si", 0.1909, 0.8094, 0.7371], ["O", 0.8748, 0.4092, 0.8537], ["Si", 0.0952, 0.8454, 0.9783], ["Si", 0.8963, 0.6763, 0.4875], ["Si", 0.536, 0.515, 0.8209], ["O", 0.2152, 0.0931, 0.871], ["O", 0.2504, 0.9024, 0.6435], ["Si", 0.9713, 0.8833, 0.7707], ["O", 0.4739, 0.447, 0.2868], ["Si", 0.5529, 0.15, 0.2042], ["O", 0.6048, 0.2181, 0.3316], ["Si", 0.1677, 0.4443, 0.9978], ["Si", 0.1271, 0.7725, 0.3666], ["Si", 0.4186, 0.2199, 0.6301], ["N", 0.4389, 0.2015, 0.1256], ["Si", 0.3436, 0.3509, 0.8535], ["N", 0.1393, 0.8944, 0.2857], ["N", 0.2645, 0.3431, 0.9752], ["O", 0.2182, 0.1026, 0.2056], ["O", 0.1944, 0.8505, 0.8743], ["O", 0.7962, 0.9589, 0.4521], ["Si", 0.7081, 0.1382, 0.8438], ["O", 0.4963, 0.6358, 0.8756], ["N", 0.3519, 0.3288, 0.5491], ["Si", 0.1917, 0.651, 0.1396], ["N", 0.6375, 0.9168, 0.6107], ["O", 0.0675, 0.524, 0.48], ["Si", 0.6996, 0.5876, 0.1345], ["N", 0.6215, 0.4341, 0.4535], ["O", 0.0864, 0.5024, 0.7067], ["O", 0.5508, 0.2571, 0.6086], ["O", 0.1753, 0.558, 0.9079], ["O", 0.9745, 0.8425, 0.9082], ["Si", 0.3137, 0.5878, 0.4283], ["Si", 0.3985, 0.823, 0.1352], ["N", 0.2424, 0.4702, 0.3651], ["O", 0.8363, 0.5681, 0.1612], ["Si", 0.4009, 0.7756, 0.3945], ["Si", 0.1047, 0.5088, 0.3456], ["N", 0.8643, 0.9196, 0.6806], ["La", 0.9549, 0.9842, 0.3324], ["Si", 0.7673, 0.8782, 0.5733], ["Si", 0.3731, 0.4547, 0.6309], ["O", 0.7849, 0.7461, 0.5295], ["O", 0.4248, 0.8798, 0.4932], ["O", 0.0981, 0.955, 0.0648], ["N", 0.954, 0.3423, 0.5944], ["Si", 0.7449, 0.3954, 0.8164], ["O", 0.1313, 0.2105, 0.6925], ["O", 0.002, 0.4488, 0.2755], ["Si", 0.1018, 0.1504, 0.8269], ["Si", 0.9059, 0.064, 0.676], ["O", 0.9112, 0.5928, 0.6075], ["O", 0.8503, 0.0581, 0.1853], ["O", 0.6684, 0.5046, 0.8473], ["O", 0.3106, 0.2639, 0.3164], ["Si", 0.5868, 0.9296, 0.7497], ["Si", 0.1984, 0.5515, 0.769], ["O", 0.0365, 0.4184, 0.0161], ["Si", 0.5758, 0.7373, 0.9476], ["Si", 0.9475, 0.3312, 0.9512], ["N", 0.3194, 0.9344, 0.1015], ["N", 0.6661, 0.6836, 0.0378], ["N", 0.4542, 0.6355, 0.4086], ["O", 0.644, 0.6012, 0.2694], ["O", 0.4512, 0.8319, 0.2709], ["O", 0.6594, 0.4474, 0.0962], ["Si", 0.0566, 0.2398, 0.5792], ["O", 0.2072, 0.5126, 0.1193], ["Si", 0.3795, 0.9432, 0.6148], ["Si", 0.553, 0.5353, 0.3581], ["N", 0.0001, 0.7698, 0.434], ["O", 0.4813, 0.8146, 0.0211], ["O", 0.3948, 0.0851, 0.5896], ["O", 0.9771, 0.1174, 0.5567], ["O", 0.8578, 0.5776, 0.391], ["Si", 0.3443, 0.1541, 0.2365], ["O", 0.4693, 0.4068, 0.8967], ["Si", 0.1973, 0.9657, 0.1675], ["La", 0.6004, 0.0021, 0.4078], ["O", 0.687, 0.2755, 0.8739], ["Si", 0.7383, 0.0783, 0.1097], ["N", 0.5906, 0.0607, 0.8148], ["Si", 0.8166, 0.282, 0.6146], ["O", 0.6219, 0.8241, 0.8403], ["O", 0.0591, 0.8052, 0.701], ["N", 0.781, 0.372, 0.2775], ["O", 0.1199, 0.6426, 0.2717], ["Si", 0.6903, 0.3199, 0.3853], ["O", 0.4383, 0.0812, 0.309], ["O", 0.7618, 0.2481, 0.4862], ["Si", 0.8701, 0.4949, 0.2794], ["O", 0.1116, 0.7274, 0.0586], ["O", 0.1399, 0.2712, 0.4667], ["O", 0.0143, 0.0289, 0.7689], ["N", 0.5114, 0.4804, 0.6732], ["Si", 0.6055, 0.3948, 0.5994], ["O", 0.6734, 0.2195, 0.1234], ["N", 0.2618, 0.7265, 0.4106], ["La", 0.4209, 0.4134, 0.1103], ["O", 0.3203, 0.699, 0.1489], ["O", 0.24, 0.6823, 0.7271], ["Si", 0.7454, 0.3436, 0.1336], ["O", 0.8542, 0.3152, 0.0587], ["O", 0.3838, 0.238, 0.7718], ["N", 0.298, 0.4502, 0.7564], ["Si", 0.2644, 0.3311, 0.4279], ["O", 0.4435, 0.9104, 0.7352], ["O", 0.7625, 0.081, 0.9666], ["Si", 0.9981, 0.4884, 0.6023], ["O", 0.3071, 0.5552, 0.5657], ["N", 0.8092, 0.1605, 0.7148]]}, "run_times": ["r²SCAN and HSE06 on the channel's crystal in our DFT code (8 atoms): 8 s on 16 vCPUs (Intel Xeon).", "melt, quench and vibrations of the glass with PET-MAD, 6 runs (116 atoms): 2,713 to 3,152 s each on 4 vCPUs (AMD EPYC).", "r²SCAN relaxation of the glass in our DFT code, 6 runs (116 atoms): 167 to 418 s each on 16 vCPUs (AMD EPYC, Intel Xeon).", "levels of the glass in our DFT code, once with HSE06 and twice with dielectric-dependent PBE0, 6 runs (116 atoms): 195 to 285 s each on 16 vCPUs (AMD EPYC).", "melt and quench of the insulator on the channel with PET-MAD, 10 runs (289 atoms): 888 to 1,805 s each on 16 vCPUs (AMD EPYC, Intel Xeon).", "r²SCAN relaxation of the stack in our DFT code, 10 runs (385 atoms): 167 to 795 s each on 16 vCPUs (AMD EPYC, Intel Xeon)."]}